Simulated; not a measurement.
{"formula": "YZr4O9", "space_group": "P1", "property": "spontaneous polarisation and its reversal", "method": {"name": "r²SCAN, with a search for a non-polar structure from which the Berry phase could be followed, at 0 K", "program": "The DFT code, with our own scripts for that search", "known_error": "The error of these figures isn't known, since our tests against measurement counted no such run."}, "notes": ["The search went on to far references, which take a large shear, or a shift of over 1.2 Å for some atom or 0.56 Å as a root mean square.", "Of six far references that were found, DFT was given only the two that a learned potential, PET-OMat, chose after relaxing each itself. No value here is the potential's.", "The remaining notes are on the crystal's structure and ground state.", "r²SCAN can choose the wrong magnetic order, or give one to a crystal that really has none."], "caution": "Some of these results are doubtful; see the notes after them.", "values": {"spontaneous_polarisation_μC_per_cm2": null, "switching_barrier_upper_bound_meV_per_atom": null, "polar_well_depth_upper_bound_meV_per_atom": null, "ideal_switching_field_upper_bound_MV_per_cm": null}, "structure": {"cell": {"a": 5.193, "b": 6.144, "c": 6.252, "alpha": 80.55, "beta": 69.04, "gamma": 67.4}, "sites": [["Y", "1a", 0, 0, 0], ["Zr", "1a", 0.2536, 0.4237, 0.2126], ["Zr", "1a", 0.3607, 0.8475, 0.4292], ["Zr", "1a", 0.6423, 0.2449, 0.5503], ["Zr", "1a", 0.7587, 0.6566, 0.7957], ["O", "1a", 0.0544, 0.1662, 0.2788], ["O", "1a", 0.2235, 0.4902, 0.548], ["O", "1a", 0.3895, 0.7348, 0.1248], ["O", "1a", 0.4248, 0.9717, 0.7242], ["O", "1a", 0.5731, 0.0855, 0.2925], ["O", "1a", 0.6477, 0.3435, 0.8847], ["O", "1a", 0.7289, 0.5792, 0.4826], ["O", "1a", 0.9488, 0.935, 0.6652], ["O", "1a", 0.9968, 0.6279, 0.0086]], "relaxed_in": "r²SCAN", "starting_structure": "a calculated one from the Materials Project"}, "ground_state": {"method": "r²SCAN", "program": "dft", "energy_above_hull_meV_per_atom": 83, "magnetic_order": "ferromagnetic", "kind_of_order_is_decided_in_this_method": false}, "notes_on_the_results": {"notes": ["No polarisation or barrier is given. The reference is a non-polar structure halfway to the reversed crystal, but it came out with no gap, or one under 0.15 eV, which in a magnet may be a failing of the calculation. Each atom is taken straight to a nearby place of its kind in the reversed copy, so routes on which a group turns far, and most on which layers slide, aren't tried.", "Relaxed with its symmetry held, the reference has space group P-1, and came out 23.8 meV per atom above the crystal.", "With its own axes and origin, it has a = 5.195 Å, b = 6.047 Å, c = 6.305 Å, alpha = 81.13°, beta = 69.03° and gamma = 68.18°, with Y at 1a (0, 0, 0), Zr at 2i (0.2503, 0.3824, 0.2048), Zr at 2i (0.3558, 0.801, 0.439), O at 1c (0, 0.5, 0), O at 2i (0.0535, 0.1133, 0.3081), O at 2i (0.2531, 0.4583, 0.5244), O at 2i (0.3688, 0.7016, 0.1185) and O at 2i (0.4222, 0.9483, 0.7164).", "The calculations for this reference didn't settle, so no depth is given for the polar well.", "A far one, in space group P-1, lies 23.8 meV per atom above the crystal. It gives no polarisation, since it came out with no gap, or one under 0.15 eV, which in a magnet may be a failing of the calculation.", "A far one, in space group P-1, lies 283 meV per atom above the crystal. It gives no polarisation, since it came out with no gap, or one under 0.15 eV, which in a magnet may be a failing of the calculation.", "The remaining notes are on the crystal's structure and ground state.", "The magnetic order is undecided, since the lowest states are too close to rank with confidence.", "The gap depends on the order: in r²SCAN and on the same k-points, another state, with opposed spins and no net moment, has a gap that is 0.12 eV wider.", "In r²SCAN, a gap as narrow as this crystal's is often half the real one, or less."]}, "run_times": {"this_property": ["r²SCAN relaxation, 7 runs (14 atoms): from 20 s (252 k-points, 6 steps) to 93 s (120 k-points, spin-polarised, 22 steps) on 16 vCPUs (AMD EPYC), summing to 4.4 min.", "r²SCAN single point, 3 runs (14 atoms): from 15 s (504 k-points) to 31 s (528 k-points, spin-polarised) on 16 vCPUs (AMD EPYC), summing to 75 s.", "The learned potential PET-OMat, screening of polarisation-switching paths (14 atoms, 6 paths): 24 s on 4 vCPUs (AMD EPYC).", "Together these used 92 vCPU-minutes."]}}